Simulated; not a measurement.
{"material": "CuZn(110) on NiGe(111) (MnP structure)", "family": "metal films on silicides and a germanide", "design": {"metal": "CuZn(110)", "substrate": "NiGe(111)"}, "interface": "CuZn(110) on NiGe(111) (MnP structure)", "metal_structure": "caesium chloride", "model": "A clean film on a clean face, at 0 K. It is strained to a common cell with at least six of its atoms to a layer, and never to a smaller one or a multiple of that, even where the two lattices match, so it usually meets the face at many different sites. The work of adhesion is the work to part them, or twice the metal's surface energy if that is less. The contact angle follows from it by the Young–Dupré equation.", "method": "r²SCAN+rVV10 with PAW at 450 eV, in the DFT code. The learned potential PET-MAD searched for the face's reconstruction and the film's placing, and DFT relaxed the lowest that it found, with the ceramic's lower half held and the film's outer layers rigid. There is no dipole correction. Each material's crystal and surface energy, and an insulator's band edges, were calculated once beforehand, and aren't among this design's timed runs.", "check_against_measurements": {"summary": "No measurement of wetting was found for these crystals, so the values are unchecked. On insulating oxides and halides, the same method's changes were 0.73 J/m² off, against 0.84 for predicting none.", "properties": {}}, "warnings": ["The film is perfectly ordered, and none of its elements is let gather at a face. Its contact angle is only formal."], "work_of_adhesion_J_per_m2": 2.3, "work_to_part_J_per_m2": 2.3, "work_to_part_before_sides_relax_J_per_m2": 2.59, "work_to_part_by_PET_MAD_J_per_m2": 1.91, "given_back_as_sides_relax_J_per_m2": {"film": 0.09, "ceramic": 0.19}, "contact_angle_degrees": 65, "metal_surface_energy_J_per_m2": 1.61, "ceramic_surface_energy_mean_of_both_faces_J_per_m2": 1.65, "first_layer_above_highest_ceramic_atom_angstrom": 1.95, "first_layer_to_nearest_ceramic_atom": {"Cu–Ge": {"least_angstrom": 2.35, "mean_angstrom": 2.47, "film_atoms": 10, "film_atoms_near_the_least": 9, "near_means_within_angstrom": 0.35}, "Cu–Ni": {"least_angstrom": 2.6, "mean_angstrom": 2.92, "film_atoms": 10, "film_atoms_near_the_least": 6, "near_means_within_angstrom": 0.35}, "Zn–Ge": {"least_angstrom": 2.5, "mean_angstrom": 2.67, "film_atoms": 10, "film_atoms_near_the_least": 10, "near_means_within_angstrom": 0.35}, "Zn–Ni": {"least_angstrom": 2.51, "mean_angstrom": 3.09, "film_atoms": 10, "film_atoms_near_the_least": 5, "near_means_within_angstrom": 0.35}}, "in_the_top_angstrom_of_a_cell_of_the_bare_face": "3 Ge", "area_angstrom2": 122.4, "film_principal_strains": [0.0602, -0.0335], "angle_as_laid_between_film_shortest_in_plane_bond_and_face_shortest_repeat_degrees": 38.3, "k_mesh": [3, 2, 1], "crystals": ["NiGe is indexed in Pnma, with a = 5.301 Å, b = 3.433 Å, c = 5.782 Å, as DFT relaxed it. It started from the Crystallography Open Database's entry 9008935, which PET-MAD relaxed first.", "CuZn is indexed in Pm-3m, with a = 2.906 Å, as DFT relaxed it. It started from the Crystallography Open Database's entry 9008814, which PET-MAD relaxed first."], "structure_relaxed_by_PET_MAD": {"cell_angstrom": [[-8.182, 6.46, 0.0], [-10.765, -6.46, 0.0], [0.0, 0.0, 28.004]], "elements": ["Ge", "Ge", "Ge", "Ni", "Ni", "Ni", "Ge", "Ge", "Ge", "Ge", "Ge", "Ge", "Ni", "Ni", "Ni", "Ge", "Ge", "Ge", "Ni", "Ni", "Ni", "Ni", "Ni", "Ni", "Ge", "Ge", "Ge", "Ni", "Ni", "Ni", "Ge", "Ge", "Ge", "Ge", "Ge", "Ge", "Ni", "Ni", "Ni", "Ge", "Ge", "Ge", "Ni", "Ni", "Ni", "Ni", "Ni", "Ni", "Ge", "Ge", "Ge", "Ni", "Ni", "Ni", "Ge", "Ge", "Ge", "Ge", "Ge", "Ge", "Ni", "Ni", "Ni", "Ge", "Ge", "Ge", "Ni", "Ni", "Ni", "Ni", "Ni", "Ni", "Ge", "Ge", "Ge", "Ni", "Ni", "Ni", "Ge", "Ge", "Ge", "Ge", "Ge", "Ge", "Ni", "Ni", "Ni", "Ge", "Ge", "Ge", "Ni", "Ni", "Ni", "Ni", "Ni", "Ni", "Zn", "Zn", "Zn", "Zn", "Zn", "Zn", "Zn", "Zn", "Zn", "Zn", "Cu", "Cu", "Cu", "Cu", "Cu", "Cu", "Cu", "Cu", "Cu", "Cu", "Zn", "Zn", "Zn", "Zn", "Zn", "Zn", "Zn", "Zn", "Zn", "Zn", "Cu", "Cu", "Cu", "Cu", "Cu", "Cu", "Cu", "Cu", "Cu", "Cu", "Zn", "Zn", "Zn", "Zn", "Zn", "Zn", "Zn", "Zn", "Zn", "Zn", "Cu", "Cu", "Cu", "Cu", "Cu", "Cu", "Cu", "Cu", "Cu", "Cu", "Zn", "Zn", "Zn", "Zn", "Zn", "Zn", "Zn", "Zn", "Zn", "Zn", "Cu", "Cu", "Cu", "Cu", "Cu", "Cu", "Cu", "Cu", "Cu", "Cu"], "positions_angstrom": [[-12.132, 2.986, 5.5], [-5.816, 2.986, 5.5], [-10.265, -3.475, 5.5], [-5.622, -1.825, 5.874], [-7.488, 4.635, 5.874], [-11.937, -1.825, 5.874], [-4.12, -0.046, 5.765], [-16.751, -0.046, 5.765], [-10.436, -0.046, 5.765], [-9.678, 5.435, 5.924], [-14.127, -1.025, 5.924], [-7.812, -1.025, 5.924], [-12.694, 0.759, 6.163], [-6.379, 0.759, 6.163], [-10.828, -5.702, 6.163], [-8.301, 2.28, 6.201], [-12.75, -4.18, 6.201], [-14.616, 2.28, 6.201], [-10.525, 1.978, 6.999], [-4.21, 1.978, 6.999], [-8.659, -4.482, 6.999], [-3.294, -1.88, 7.229], [-15.925, -1.88, 7.229], [-9.61, -1.88, 7.229], [-5.588, -2.216, 8.124], [-7.454, 4.244, 8.124], [-11.903, -2.216, 8.124], [-1.098, -0.646, 8.326], [-13.729, -0.646, 8.326], [-7.413, -0.646, 8.326], [-12.296, 1.18, 8.425], [-5.98, 1.18, 8.425], [-10.429, -5.28, 8.425], [-9.702, 0.144, 8.519], [-3.387, 0.144, 8.519], [-16.018, 0.144, 8.519], [-8.284, 1.981, 8.674], [-12.733, -4.479, 8.674], [-14.599, 1.981, 8.674], [-10.09, 3.539, 8.74], [-14.54, -2.922, 8.74], [-8.224, -2.922, 8.74], [-12.357, 3.192, 9.642], [-6.042, 3.192, 9.642], [-10.491, -3.268, 9.642], [-5.157, -0.655, 9.914], [-17.788, -0.655, 9.914], [-11.472, -0.655, 9.914], [-9.26, 5.532, 10.683], [-13.693, -1.019, 10.686], [-7.398, -0.973, 10.693], [-9.28, 0.486, 10.852], [-2.965, 0.515, 10.866], [-15.574, 0.446, 10.84], [-7.859, 2.365, 10.945], [-12.268, -4.103, 10.973], [-14.165, 2.322, 10.934], [-11.434, 1.34, 11.442], [-5.154, 1.303, 11.452], [-9.504, -5.178, 11.563], [-10.157, 3.245, 10.991], [-14.579, -3.29, 11.01], [-8.277, -3.254, 11.005], [-3.863, -1.756, 11.514], [-16.486, -1.785, 11.531], [-10.16, -1.779, 11.524], [-7.929, 4.317, 12.184], [-12.325, -2.135, 12.259], [-6.073, -2.203, 12.19], [-7.229, 0.669, 12.466], [-11.568, -5.79, 12.494], [-13.461, 0.635, 12.425], [-9.296, 0.254, 13.949], [-2.916, 0.227, 14.096], [-15.535, 0.169, 14.213], [-11.491, 1.143, 13.921], [-5.156, 1.046, 13.918], [-9.596, -5.455, 14.127], [-10.752, 3.325, 14.407], [-15.176, -3.23, 14.339], [-8.743, -3.296, 14.428], [-13.457, 2.606, 13.943], [-7.146, 2.529, 14.056], [-11.522, -3.903, 14.062], [-4.334, -1.616, 13.931], [-6.188, 4.737, 14.018], [-10.613, -1.698, 14.257], [-6.49, -0.844, 14.192], [-8.348, 5.548, 14.279], [-12.795, -0.791, 14.255], [-10.179, 4.94, 12.876], [-14.634, -1.536, 12.878], [-8.345, -1.585, 12.931], [-9.269, 2.261, 12.951], [-13.616, -4.24, 13.019], [-7.387, -4.379, 12.937], [-14.8, 3.401, 16.258], [-10.711, 0.174, 16.223], [-18.516, 3.446, 16.488], [-14.393, 0.053, 16.476], [-13.249, -3.968, 16.197], [-17.284, -0.682, 16.288], [-16.209, -4.639, 16.383], [-20.313, -1.375, 16.443], [-8.237, 1.159, 16.422], [-12.354, 4.322, 16.461], [-6.177, -0.537, 16.546], [-10.319, 2.689, 16.642], [-8.484, -1.282, 15.827], [-12.689, 1.816, 16.18], [-12.435, -1.612, 16.499], [-16.57, 1.653, 16.424], [-15.241, -2.315, 16.544], [-19.314, 1.004, 16.259], [-18.243, -2.961, 16.317], [-22.385, 0.2, 16.455], [-7.914, -0.664, 18.386], [-11.979, 2.609, 18.486], [-10.619, -1.38, 18.427], [-14.675, 1.811, 18.359], [-13.855, -1.814, 18.503], [-18.002, 1.394, 18.423], [-16.769, -2.625, 18.431], [-20.774, 0.631, 18.372], [-19.57, -3.255, 18.459], [-23.723, -0.02, 18.501], [-14.015, 4.225, 18.491], [-9.91, 1.003, 18.473], [-16.64, 3.436, 18.285], [-12.548, 0.266, 18.265], [-11.91, -3.478, 18.348], [-15.99, -0.278, 18.396], [-14.626, -4.187, 18.372], [-18.717, -0.953, 18.397], [-17.576, -4.94, 18.456], [-21.689, -1.642, 18.474], [-15.426, 3.866, 20.449], [-11.335, 0.636, 20.449], [-18.397, 3.22, 20.449], [-14.306, -0.01, 20.449], [-13.186, -3.886, 20.449], [-17.277, -0.656, 20.449], [-16.157, -4.532, 20.449], [-20.248, -1.302, 20.449], [-8.364, 1.282, 20.449], [-12.455, 4.512, 20.449], [-6.318, -0.333, 20.449], [-10.409, 2.897, 20.449], [-9.289, -0.979, 20.449], [-13.38, 2.251, 20.449], [-12.26, -1.625, 20.449], [-16.351, 1.605, 20.449], [-15.232, -2.271, 20.449], [-19.322, 0.959, 20.449], [-18.203, -2.917, 20.449], [-22.294, 0.313, 20.449], [-7.804, -0.656, 22.504], [-11.895, 2.574, 22.504], [-10.775, -1.302, 22.504], [-14.866, 1.928, 22.504], [-13.746, -1.948, 22.504], [-17.837, 1.282, 22.504], [-16.717, -2.594, 22.504], [-20.808, 0.636, 22.504], [-19.688, -3.24, 22.504], [-23.779, -0.01, 22.504], [-13.94, 4.189, 22.504], [-9.849, 0.959, 22.504], [-16.911, 3.543, 22.504], [-12.82, 0.313, 22.504], [-11.7, -3.563, 22.504], [-15.791, -0.333, 22.504], [-14.672, -4.209, 22.504], [-18.762, -0.979, 22.504], [-17.643, -4.855, 22.504], [-21.734, -1.625, 22.504]]}, "structure_relaxed_by_DFT": {"cell_angstrom": [[-8.182, 6.46, 0.0], [-10.765, -6.46, 0.0], [0.0, 0.0, 28.004]], "elements": ["Ge", "Ge", "Ge", "Ni", "Ni", "Ni", "Ge", "Ge", "Ge", "Ge", "Ge", "Ge", "Ni", "Ni", "Ni", "Ge", "Ge", "Ge", "Ni", "Ni", "Ni", "Ni", "Ni", "Ni", "Ge", "Ge", "Ge", "Ni", "Ni", "Ni", "Ge", "Ge", "Ge", "Ge", "Ge", "Ge", "Ni", "Ni", "Ni", "Ge", "Ge", "Ge", "Ni", "Ni", "Ni", "Ni", "Ni", "Ni", "Ge", "Ge", "Ge", "Ni", "Ni", "Ni", "Ge", "Ge", "Ge", "Ge", "Ge", "Ge", "Ni", "Ni", "Ni", "Ge", "Ge", "Ge", "Ni", "Ni", "Ni", "Ni", "Ni", "Ni", "Ge", "Ge", "Ge", "Ni", "Ni", "Ni", "Ge", "Ge", "Ge", "Ge", "Ge", "Ge", "Ni", "Ni", "Ni", "Ge", "Ge", "Ge", "Ni", "Ni", "Ni", "Ni", "Ni", "Ni", "Zn", "Zn", "Zn", "Zn", "Zn", "Zn", "Zn", "Zn", "Zn", "Zn", "Cu", "Cu", "Cu", "Cu", "Cu", "Cu", "Cu", "Cu", "Cu", "Cu", "Zn", "Zn", "Zn", "Zn", "Zn", "Zn", "Zn", "Zn", "Zn", "Zn", "Cu", "Cu", "Cu", "Cu", "Cu", "Cu", "Cu", "Cu", "Cu", "Cu", "Zn", "Zn", "Zn", "Zn", "Zn", "Zn", "Zn", "Zn", "Zn", "Zn", "Cu", "Cu", "Cu", "Cu", "Cu", "Cu", "Cu", "Cu", "Cu", "Cu", "Zn", "Zn", "Zn", "Zn", "Zn", "Zn", "Zn", "Zn", "Zn", "Zn", "Cu", "Cu", "Cu", "Cu", "Cu", "Cu", "Cu", "Cu", "Cu", "Cu"], "positions_angstrom": [[-12.132, 2.986, 5.5], [-5.816, 2.986, 5.5], [-10.265, -3.475, 5.5], [-5.622, -1.825, 5.874], [-7.488, 4.635, 5.874], [-11.937, -1.825, 5.874], [-4.12, -0.046, 5.765], [-16.751, -0.046, 5.765], [-10.436, -0.046, 5.765], [-9.678, 5.435, 5.924], [-14.127, -1.025, 5.924], [-7.812, -1.025, 5.924], [-12.694, 0.759, 6.163], [-6.379, 0.759, 6.163], [-10.828, -5.702, 6.163], [-8.301, 2.28, 6.201], [-12.75, -4.18, 6.201], [-14.616, 2.28, 6.201], [-10.525, 1.978, 6.999], [-4.21, 1.978, 6.999], [-8.659, -4.482, 6.999], [-3.294, -1.88, 7.229], [-15.925, -1.88, 7.229], [-9.61, -1.88, 7.229], [-5.588, -2.216, 8.124], [-7.454, 4.244, 8.124], [-11.903, -2.216, 8.124], [-1.098, -0.646, 8.326], [-13.729, -0.646, 8.326], [-7.413, -0.646, 8.326], [-12.296, 1.18, 8.425], [-5.98, 1.18, 8.425], [-10.429, -5.28, 8.425], [-9.702, 0.144, 8.519], [-3.387, 0.144, 8.519], [-16.018, 0.144, 8.519], [-8.284, 1.981, 8.674], [-12.733, -4.479, 8.674], [-14.599, 1.981, 8.674], [-10.09, 3.539, 8.74], [-14.54, -2.922, 8.74], [-8.224, -2.922, 8.74], [-12.357, 3.192, 9.642], [-6.042, 3.192, 9.642], [-10.491, -3.268, 9.642], [-5.157, -0.655, 9.914], [-17.788, -0.655, 9.914], [-11.472, -0.655, 9.914], [-9.256, 5.524, 10.688], [-13.699, -1.01, 10.688], [-7.415, -0.97, 10.684], [-9.296, 0.473, 10.861], [-2.965, 0.501, 10.886], [-15.58, 0.434, 10.853], [-7.875, 2.355, 10.928], [-12.274, -4.109, 10.968], [-14.182, 2.32, 10.926], [-11.458, 1.344, 11.423], [-5.18, 1.31, 11.4], [-9.523, -5.164, 11.536], [-10.158, 3.244, 10.984], [-14.58, -3.292, 11.014], [-8.288, -3.235, 11.006], [-3.873, -1.758, 11.501], [-16.502, -1.788, 11.524], [-10.194, -1.772, 11.541], [-7.938, 4.274, 12.184], [-12.357, -2.159, 12.251], [-6.101, -2.215, 12.167], [-7.241, 0.688, 12.438], [-11.567, -5.765, 12.504], [-13.492, 0.675, 12.441], [-9.261, 0.3, 14.045], [-2.932, 0.234, 14.09], [-15.524, 0.191, 14.221], [-11.491, 1.152, 13.913], [-5.163, 1.073, 13.871], [-9.587, -5.422, 14.128], [-10.758, 3.354, 14.375], [-15.17, -3.204, 14.313], [-8.751, -3.231, 14.385], [-13.477, 2.616, 13.932], [-7.155, 2.546, 13.994], [-11.524, -3.885, 14.051], [-4.351, -1.617, 13.878], [-6.195, 4.757, 14.001], [-10.641, -1.656, 14.221], [-6.495, -0.821, 14.152], [-8.348, 5.58, 14.269], [-12.825, -0.765, 14.252], [-10.191, 4.984, 12.839], [-14.663, -1.491, 12.845], [-8.368, -1.514, 12.891], [-9.3, 2.257, 12.936], [-13.623, -4.241, 13.017], [-7.424, -4.373, 12.922], [-14.801, 3.45, 16.196], [-10.792, 0.209, 16.207], [-18.509, 3.418, 16.423], [-14.338, 0.025, 16.446], [-13.204, -4.0, 16.177], [-17.215, -0.684, 16.284], [-16.246, -4.605, 16.326], [-20.352, -1.348, 16.387], [-8.238, 1.19, 16.374], [-12.351, 4.348, 16.436], [-6.165, -0.505, 16.49], [-10.333, 2.713, 16.598], [-8.502, -1.277, 15.866], [-12.734, 1.877, 16.19], [-12.411, -1.651, 16.459], [-16.509, 1.649, 16.351], [-15.168, -2.332, 16.518], [-19.225, 0.992, 16.283], [-18.27, -2.908, 16.232], [-22.43, 0.225, 16.423], [-7.898, -0.64, 18.336], [-11.974, 2.611, 18.442], [-10.626, -1.364, 18.349], [-14.707, 1.834, 18.288], [-13.788, -1.882, 18.465], [-17.891, 1.35, 18.39], [-16.772, -2.632, 18.35], [-20.784, 0.617, 18.312], [-19.558, -3.256, 18.395], [-23.723, -0.043, 18.454], [-14.017, 4.224, 18.424], [-9.902, 1.013, 18.409], [-16.668, 3.486, 18.198], [-12.59, 0.266, 18.256], [-11.814, -3.537, 18.327], [-15.881, -0.341, 18.373], [-14.635, -4.222, 18.304], [-18.729, -0.952, 18.326], [-17.566, -4.936, 18.397], [-21.667, -1.657, 18.424], [-15.417, 3.871, 20.37], [-11.326, 0.641, 20.37], [-18.388, 3.225, 20.37], [-14.297, -0.005, 20.37], [-13.178, -3.881, 20.37], [-17.268, -0.651, 20.37], [-16.149, -4.527, 20.37], [-20.24, -1.297, 20.37], [-8.355, 1.287, 20.37], [-12.446, 4.517, 20.37], [-6.31, -0.328, 20.37], [-10.401, 2.902, 20.37], [-9.281, -0.974, 20.37], [-13.372, 2.256, 20.37], [-12.252, -1.62, 20.37], [-16.343, 1.61, 20.37], [-15.223, -2.266, 20.37], [-19.314, 0.964, 20.37], [-18.194, -2.912, 20.37], [-22.285, 0.318, 20.37], [-7.795, -0.651, 22.424], [-11.886, 2.579, 22.424], [-10.766, -1.297, 22.424], [-14.857, 1.933, 22.424], [-13.738, -1.943, 22.424], [-17.828, 1.287, 22.424], [-16.709, -2.589, 22.424], [-20.8, 0.641, 22.424], [-19.68, -3.235, 22.424], [-23.771, -0.005, 22.424], [-13.932, 4.194, 22.425], [-9.841, 0.964, 22.425], [-16.903, 3.548, 22.425], [-12.812, 0.318, 22.425], [-11.692, -3.558, 22.425], [-15.783, -0.328, 22.425], [-14.663, -4.204, 22.425], [-18.754, -0.974, 22.425], [-17.634, -4.85, 22.425], [-21.725, -1.62, 22.425]]}, "run_times": ["search of a film's placings with PET-MAD (176 atoms): 120 s on 16 vCPUs (Intel Xeon).", "r²SCAN+rVV10 relaxation of a slab, 5 runs (80 to 176 atoms): 70 to 873 s each on 16 vCPUs (AMD EPYC)."]}